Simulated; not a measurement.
{"formula": "RbInS2", "space_group": "C2/c", "property": "the band gap in LAK, TASK, mTASK or HLE17, semilocal stand-ins for a hybrid", "method": {"name": "a meta-GGA made for gaps, starting from the crystal as relaxed in r²SCAN+rVV10", "program": "VASP 6.6.1", "settings": {"functional": "mTASK"}, "run_in": "mTASK", "in_general": "Each meta-GGA is self-consistent on the ground state's structure and magnetic order, without spin–orbit coupling. Against measured gaps, our mean signed errors for s–p semiconductors and for insulators over 4.5 eV were: TASK +0.1 and −0.5 eV, mTASK +0.4 and +0.5, LAK −0.2 and −2.4, HLE17 −0.3 and −1.7, and r²SCAN −0.6 and −2.5. All were low for oxides with empty d shells, and TASK averaged −0.7 in oxides and fluorides. VASP gives the levels, and our own scripts find the band edges. Any check in GPAW calls Libxc through a wrapper of our own for LAK and HLE17, and makes some of its PAW files afresh."}, "values": {"band_gap_in_mTASK_in_eV": 4.28, "excess_of_the_least_direct_gap_over_the_band_gap_in_mTASK_in_eV": 0}, "structure": {"cell": {"a": 11.079, "b": 11.079, "c": 15.595, "beta": 100.26}, "sites": [["Rb", "8f", 0.035, 0.1876, 0.3874], ["Rb", "8f", 0.2156, 0.4384, 0.1133], ["In", "8f", 0.1017, 0.1882, 0.6594], ["In", "8f", 0.1469, 0.4367, 0.8408], ["S", "4e", 0, 0.428, 0.25], ["S", "4e", 0, 0.9471, 0.25], ["S", "8f", 0.0467, 0.3129, 0.9391], ["S", "8f", 0.2031, 0.0627, 0.5623], ["S", "8f", 0.2404, 0.1878, 0.2495]], "relaxed_in": "r²SCAN+rVV10", "starting_structure": "a measured one from the Crystallography Open Database"}, "notes_on_the_results": {"notes": ["Band gap in mTASK, by VASP, on the structure that r²SCAN+rVV10 gave: 4.28 eV, direct, at Γ.", "Band gap in r²SCAN+rVV10 itself, by our DFT code in the ground state: 2.69 eV, direct, at Γ."]}, "run_times": {"this_calculation": ["VASP, mTASK ground state and band-edge search (32 atoms, 12 k-points): 83 min on 16 vCPUs (AMD EPYC)."]}}